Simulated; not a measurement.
{"formula": "Zn4OS3", "space_group": "P-43m", "property": "vacancy", "of": {"defect": "Zn vacancy", "charge": 0}, "method": {"name": "r²SCAN supercell, relaxed in a fixed cell", "program": "dft", "known_error": "In 25 pure metals the vacancy's energy was 0.3 eV from the measured one on average and up to 1.1 eV off, and five vacancies other than O's in compounds with a gap were 0.2 to 1.1 eV too low; no alloy or metallic compound was checked, and of magnetic compounds only two oxides, whose O vacancies were 0.3 and 0.9 eV too high."}, "notes": ["It is in a supercell of 64 atoms that repeats every 10.4 Å.", "In the compound the chemical potential of Zn is at most its element's, and wherever it is lower, the vacancy costs less by as much.", "Only the neutral defect was calculated, though in a crystal with a gap a charged one may cost less.", "The remaining notes are on the crystal's structure and ground state.", "The gap of an oxide of Zn, Cd, In or tetravalent Sn in r²SCAN is often half the real one."], "caution": "Some of these results are doubtful; see the notes after them.", "structure": {"cell": {"a": 5.178}, "sites": [["Zn", "4e", 0.2276, 0.2276, 0.2276], ["O", "1a", 0, 0, 0], ["S", "3c", 0, 0.5, 0.5]], "relaxed_in": "r²SCAN", "starting_structure": "a calculated one from the Open Quantum Materials Database"}, "values": {"formation_energy_with_its_atom_put_in_its_element_eV": 4.09, "element_as": "hcp Zn (space group P6_3/mmc)", "change_of_net_moment_muB": 0.0}, "ground_state": {"method": "r²SCAN", "program": "dft", "energy_above_hull_meV_per_atom": 79, "magnetic_order": "none"}, "notes_on_the_results": {"notes": ["With no atom moved, it would take 4.80 eV in a run without spin, and perhaps far less with spin.", "Relaxing moves the nearest atoms: 1 O by 0.40 Å outwards; 3 S by 0.08 to 0.47 Å inwards. The distances that shorten by 0.4 Å or more, to under 3.6 Å, are 1 S–S from 3.66 to 2.13 Å and 2 S–Zn from 4.19 to 3.47 Å.", "The crystal's gap in r²SCAN is 1.54 eV, and the vacancy leaves no level deep in it, and no free electrons or holes.", "A learned potential (PET-OMat) gave DFT its first guess. It also pushed the atoms around this vacancy to look for other minima, and the lowest that it reached in that way led DFT to the form that counts. Such a search can miss a still lower one. Two further starting structures for DFT had a new bond between two of the vacancy's anions. Those gave no clearly lower form. Also relaxed: the same site from its first guess, 0.13 eV higher (its largest move is O's 0.38 Å); the same site from a starting structure with bonded anions, 0.84 eV higher (its largest move is S's 1.19 Å, its shortest new contact is O–S at 1.69 Å and its highest filled level lies about 0.5 eV above the valence band)."]}, "run_times": {"this_property": ["The learned potential PET-OMat, relaxations of a supercell with a vacancy (63 atoms, 1 defect position): 27 s on 16 vCPUs (Intel Xeon).", "r²SCAN relaxation in a fixed cell, 6 runs (2×2×2 k-mesh): from 17 s (63 atoms, 7 steps) to 50 s (63 atoms, spin-polarised, 4 steps) on 16 vCPUs, summing to 2.5 min.", "r²SCAN single point, 12 runs (63 atoms): from 18 s (2×2×2 k-mesh, spin-polarised) to 44 s (3×3×3 k-mesh, spin-polarised) on 16 vCPUs (AMD EPYC), summing to 5.5 min.", "r²SCAN single point, 7 runs: from 4 s (8 atoms, 4×4×4 k-mesh) to 11 min (63 atoms, 2×2×2 k-mesh, spin-polarised) on 4 vCPUs, summing to 16 min.", "r²SCAN relaxation in a fixed cell, 2 runs (63 atoms, 2×2×2 k-mesh): 48 s (5 steps) and 2.9 min (spin-polarised, 4 steps) on 4 vCPUs.", "Together these used 3.6 vCPU-hours.", "Its runs, timed or not, include those on the perfect crystal, but not any shared ones behind its element's energy."]}}